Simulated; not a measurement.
{"formula": "Ni2ZnSn", "space_group": "Fm-3m", "property": "plasma frequency and Fermi velocity", "method": {"name": "r²SCAN", "program": "The DFT code and BoltzTraP2 26.3.1", "known_error": "In our tests on 28 metals, its plasma frequencies missed the measured ones by 13% in the median and were mostly too high, most of all in the magnets Fe and FeSn, at 1.7 and 2.6 times the measured."}, "notes": ["BoltzTraP2 interpolated the bands from 145 irreducible k-points. The sums over the Fermi surface are at 300 K, without spin–orbit coupling. The plasma frequency is Drude's, unscreened. All electrons are taken to have one mean free path λ, which isn't calculated. Correlations that make electrons heavier are left out."], "values": {"plasma_frequency_eV": 7.1, "rms_fermi_velocity_1e5_m_per_s": 7.86, "resistivity_times_mean_free_path_1e-16_ohm_m2": 7.73}, "structure": {"cell": {"a": 5.988}, "sites": [["Ni", "8c", 0.25, 0.25, 0.25], ["Zn", "4a", 0, 0, 0], ["Sn", "4b", 0.5, 0.5, 0.5]], "relaxed_in": "r²SCAN", "starting_structure": "a calculated one from the Alexandria database"}, "ground_state": {"method": "r²SCAN", "program": "dft", "energy_above_hull_meV_per_atom": 74, "magnetic_order": "none"}, "notes_on_the_results": {"notes": ["On their own k-mesh, these sums have 0.42 states per eV and atom at the Fermi level."]}, "run_times": {"this_property": ["r²SCAN single point with band energies, 3 runs (4 atoms, 9×9×9 k-mesh): from 7 s (bands at 56 k-points) to 13 s (bands at 320 k-points) on 4 vCPUs (AMD EPYC), summing to 29 s.", "BoltzTraP2, band interpolation and Boltzmann transport, 2 runs (4 atoms, 3 bands): 9 s (56 irreducible k-points) and 9 s (145 irreducible k-points) on 4 vCPUs (AMD EPYC).", "Together these used 3.1 vCPU-minutes."]}}